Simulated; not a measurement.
{"formula": "AgPd2O3", "space_group": "P-3m1", "property": "elastic stiffness", "method": {"name": "r²SCAN, from the stresses under strains of about 1% with the atoms relaxed, at 0 K", "program": "dft", "known_error": "In our tests of r²SCAN on semiconductors and insulators without moments, the bulk modulus was typically 6% from the measured one (167 crystals), and the shear modulus 4%, mostly too high (57). The strained cells have tetrahedra with Blöchl's correction."}, "notes": ["The constants are the independent ones, in Voigt's notation, with x along a and y in the plane of a and b.", "The first three moduli are a polycrystal's, as Hill's means of Reuss's and Voigt's bounds, and they give the sound speeds and the Debye temperature. The hydrostatic bulk modulus is a single crystal's, in the limit of zero pressure. The minimum conductivity is Cahill's estimate of what vibrations alone would carry in the same solid fully disordered, at high temperature, and isn't the crystal's.", "An elastically stable crystal can still have unstable vibrations.", "The remaining notes are on the crystal's structure and ground state.", "r²SCAN puts Cu's and Ag's filled d levels too high, so such a compound's gap is typically 0.8 to 1.5 eV too narrow, and can close."], "caution": "Some of these results are doubtful; see the notes after them.", "structure": {"cell": {"a": 6.131, "c": 4.912}, "sites": [["Ag", "2d", "1/3", "2/3", 0.4412], ["Pd", "1a", 0, 0, 0], ["Pd", "3e", 0.5, 0, 0], ["O", "6i", 0.17, 0.83, 0.7986]], "relaxed_in": "r²SCAN", "starting_structure": "a calculated one from the Alexandria database"}, "values": {"bulk_modulus_GPa": 92.2, "shear_modulus_GPa": 29.9, "young_modulus_GPa": 81.0, "poisson_ratio": 0.35, "elastically_stable": true, "elastic_constants_GPa": {"C11": 184, "C12": 74.9, "C13": 59.3, "C33": 109, "C44": 14.6, "C14": 5.1}, "density_g_per_cm3": 7.66, "hydrostatic_bulk_modulus_GPa": 88.5, "bulk_modulus_bounds_GPa": [88.5, 96.0], "shear_modulus_bounds_GPa": [24.3, 35.6], "universal_anisotropy_index": 2.4, "bulk_over_shear_modulus": 3.08, "young_moduli_along_x_y_z_GPa": [137, 137, 82.2], "linear_compressibilities_along_x_y_z_per_TPa": [2.36, 2.36, 6.59], "longitudinal_sound_speed_km_per_s": 4.15, "transverse_sound_speed_km_per_s": 1.98, "mean_sound_speed_km_per_s": 2.22, "debye_temperature_K": 279, "minimum_lattice_thermal_conductivity_W_per_m_K": 0.8}, "ground_state": {"method": "r²SCAN", "program": "dft", "energy_above_hull_meV_per_atom": 54, "magnetic_order": "none"}, "notes_on_the_results": {"notes": ["The crystal is so anisotropic that its polycrystal's shear modulus, and what follows from that, is only a rough guide."]}, "run_times": {"this_property": ["r²SCAN relaxation in a fixed cell for the elastic constants, 4 runs (12 atoms, 1,694 k-points): from 29 s (4 steps) to 57 s (5 steps) on 16 vCPUs, summing to 2.5 min."]}}